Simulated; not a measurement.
{"formula": "Sc2AlCrS6", "space_group": "R3", "property": "refractive index and optical absorption", "method": {"name": "r²SCAN by independent particles, moved to HSE06's gap, without excitons, local fields, phonons or spin–orbit coupling", "program": "dft", "known_error": "We have no test on magnets, and in our tests on 54 other crystals with direct gaps over 1.2 eV, it missed the refractive index measured below the gap by 3% on average."}, "notes": ["In a magnet one shift for all transitions is crude, and those within an ion's own shell, which colour many such crystals, are missing.", "HSE06 can open a false gap in a magnetic chalcogenide, pnictide or intermetallic compound of V, Cr, Fe, Co or Ni that is really a metal, or make a real gap far too wide: in one of our tests three times the measured one.", "The onsets share the error of HSE06's gap. In our tests on 44 magnetic insulators of 3d metals, HSE06 missed the measured gap, mostly an edge of absorption, by 0.7 eV on average, and was usually too wide.", "Coordinates of k are in the reciprocal axes of the conventional cell.", "The remaining notes are on the crystal's structure and ground state.", "r²SCAN can choose the wrong magnetic order, or give one to a crystal that really has none."], "caution": "The crystal's structure or ground state is in some doubt; see the notes after the results.", "values": {"refractive_index_at_long_wavelengths": 2.72, "electronic_permittivity": 7.41, "refractive_index_at_589_nm": 3.0, "refractive_index_at_589_nm_by_polarisation": {"across c": 2.98, "along c": 3.04}, "birefringence_at_long_wavelengths": 0.029, "birefringence_at_589_nm": 0.054, "abbe_number": null, "onset_of_direct_absorption_at_1_per_μm_eV": 2.52, "onset_above_band_gap_eV": 0.55, "onset_of_direct_absorption_at_10_per_μm_eV": 2.83, "direct_absorption_at_589_nm_per_μm": 0, "efficiency_of_an_ideal_solar_cell_0.5_μm_thick_by_direct_absorption_percent": 8.8}, "structure": {"cell": {"a": 6.273, "c": 16.842}, "sites": [["Sc", "3a", 0, 0, 0], ["Sc", "3a", 0, 0, 0.4963], ["Al", "3a", 0, 0, 0.1947], ["Cr", "3a", 0, 0, 0.6901], ["S", "9b", 0.0364, 0.3476, 0.265], ["S", "9b", 0.0397, 0.6945, 0.7664]], "relaxed_in": "r²SCAN", "starting_structure": "a calculated one from the Alexandria database"}, "ground_state": {"method": "r²SCAN", "program": "dft", "energy_above_hull_meV_per_atom": 94, "magnetic_order": "ferromagnetic"}, "notes_on_the_results": {"notes": ["Every transition is moved up by 0.89 eV, which makes the least direct gap 2.52 eV, as in HSE06. The band gap in HSE06 is 1.98 eV, and without phonons nothing is absorbed between the two.", "The transition across r²SCAN's least direct gap, at a point near k = (0.15, 0.29, 1.17), is weak: its Kane energy 2|p|²/m is 0.09 eV, as a mean over polarisations (0.12 across c and 0.03 along c). The first transition at that point whose mean Kane energy is 1 eV or more lies 1.58 eV higher.", "The polarisations' onsets lie close together: their spread, from where one reaches 1 per μm to where all do, is 0.06 eV.", "Up to 10 eV, the mean ε₂, smoothed by 0.1 eV, has peaks of 9.7 at 4.6 eV and 7.7 at 6.5 eV.", "The mean index rises by 0.4013 from 656 to 486 nm, for an Abbe number of 5.0, which doesn't count, since the crystal absorbs at or near those wavelengths.", "Sunlight (AM1.5G) offers 15.1 mA/cm² above the band gap of 1.98 eV, of which a film 500 nm thick on a mirror, with no reflection at its front, absorbs 5.8 by direct transitions. With only the radiative loss of a perfect absorber with that gap, a film's efficiency would be 8.8%. With so indirect a gap a real film also absorbs with a phonon's help, as silicon does, and could be far more efficient.", "The remaining notes are on the crystal's structure and ground state.", "Without a U, the gap in r²SCAN of a compound with moments on an open d shell can be several times too narrow."]}, "run_times": {"this_property": ["HSE06 single point with band energies (10 atoms, 50 k-points, bands at 3 k-points, spin-polarised): 33 s on 16 vCPUs (AMD EPYC).", "r²SCAN single point with independent-particle optics (10 atoms, 256 k-points, 92 bands, k·p interpolation between the k-points, spin-polarised): 38 s on 16 vCPUs (AMD EPYC).", "r²SCAN single point with independent-particle optics (10 atoms, 256 k-points, 1 k-point for the optics, 32 empty bands, spin-polarised): 28 s on 16 vCPUs (AMD EPYC).", "Together these used 26 vCPU-minutes."]}}